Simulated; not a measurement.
{"formula": "Bi2NiRhO8", "space_group": "P2/m", "property": "relaxed structure and formation energy", "method": {"name": "r²SCAN+U (U = 2.4 eV on Ni)", "program": "dft", "known_error": "On oxides and halides with a U in our tests, it missed measured formation enthalpies by 0.03 eV per atom and volumes by 1% on average. Its competing phases and elements may have used any of our builds. Put on one zero, their energies agreed within 0.13 meV per atom in nine of ten, but about one magnetic run in fifty ended in another state."}, "notes": ["A learned potential took the relaxation's first steps, and DFT finished it. No distortion of lower symmetry was looked for, except any that an order of spins or orbitals brings, so the crystal may be unstable against one.", "The values with spin–orbit coupling rest on a further run, with no atom moved and the spins started along c. All the others leave it out. In our tests on four compounds of Pb, formation energies lay 0.12 eV per atom below measured enthalpies on average without the coupling, and 0.03 below with it.", "The hull is built from a list of measured and predicted phases of these elements, in the same method. Most of those were relaxed by a learned potential and then loosely by DFT, which in a few left the potential's cell as it was.", "The energies of the metals with a U, and of O₂, F₂ and Cl₂, each have a shift that is fitted to measured formation enthalpies.", "A label such as O1 counts that element's sites, in the structure's order.", "The formation energy is relative to rhombohedral Bi, Ni's fitted energy, fcc Rh and O₂'s fitted energy.", "Our list of phases has no other structure of this formula, so none was compared.", "The magnetic orders were compared without spin–orbit coupling, which is strong on Rh, and can change which is lowest.", "r²SCAN+U can choose the wrong magnetic order, or give one to a crystal that really has none."], "caution": "Some of these results are doubtful; see the notes after them.", "structure": {"cell": {"a": 4.673, "b": 6.614, "c": 4.68, "beta": 90.5}, "sites": [["Bi", "2i", 0, 0.2458, 0], ["Ni", "1g", 0.5, 0, 0.5], ["Rh", "1h", 0.5, 0.5, 0.5], ["O", "2m", 0.2047, 0, 0.8001], ["O", "2n", 0.2104, 0.5, 0.7955], ["O", "4o", 0.3132, 0.2589, 0.3194]], "relaxed_in": "r²SCAN+U (U = 2.4 eV on Ni)", "before_relaxation": {"source": "a calculated one from the Alexandria database", "space_group": "P2/m", "cell": {"a": 4.759, "b": 6.699, "c": 4.786, "beta": 90.4}, "sites": [["Bi", "2i", 0, 0.2465, 0], ["Ni", "1g", 0.5, 0, 0.5], ["Rh", "1h", 0.5, 0.5, 0.5], ["O", "2m", 0.2084, 0, 0.8023], ["O", "2n", 0.2159, 0.5, 0.8006], ["O", "4o", 0.3129, 0.2602, 0.3254]]}}, "values": {"formation_energy_eV_per_atom": -1.003, "energy_above_hull_meV_per_atom": 73, "band_gap_eV": 0.0, "states_at_fermi_level_per_eV_per_atom": 0.16, "unenhanced_sommerfeld_coefficient_mJ_per_K2_per_mol_of_atoms": 0.37, "density_g_per_cm3": 8.12, "volume_Å3_per_atom": 12.05, "magnetic_order": "antiferromagnetic", "kind_of_order_is_decided_in_this_method": true, "net_moment_μB_per_formula_unit": 0.0, "formation_energy_with_spin_orbit_eV_per_atom": -0.927, "band_gap_with_spin_orbit_eV": 0.0, "states_at_fermi_level_with_spin_orbit_per_eV_per_atom": 0.15, "dimensions_of_bonding": 3, "is_polar": false, "nearest_neighbours_Å": {"Rh–O": 1.94, "Ni–O": 1.98, "Bi–O": 2.08}, "neighbours": {"Bi": "6 O (2 at 2.08, 2 at 2.11 and 2 at 2.17 Å) [BiO₆ octahedron, angles 79 to 101°]", "Ni": "6 O (2 at 1.98 and 4 at 2.10 Å) [NiO₆ octahedron, angles 70 to 110°]", "Rh": "6 O (2 at 1.94 and 4 at 2.00 Å) [RhO₆ octahedron, angles 74 to 106°]", "O1": "1 Ni at 1.98 Å and 2 Bi at 2.11 Å", "O2": "1 Rh at 1.94 Å and 2 Bi at 2.17 Å", "O3": "1 Rh at 2.00 Å, 1 Bi at 2.08 Å and 1 Ni at 2.10 Å"}, "shortest_distances_of_other_pairs_Å": {"Bi–Bi": 3.25, "Ni–Rh": 3.31, "Bi–Ni": 3.67, "Bi–Rh": 3.7}, "lowest_mixture_of_other_formulas": [{"formula": "Bi3Rh3O11", "space_group": "Pn-3", "share_of_atoms": 0.472, "formation_energy_eV_per_atom": -1.202, "structure_is_by_analogy": true}, {"formula": "BiO2", "space_group": "C2/c", "share_of_atoms": 0.25, "formation_energy_eV_per_atom": -1.199, "structure_is_from": "the Materials Project"}, {"formula": "Ni7O8", "space_group": "Fm-3m", "share_of_atoms": 0.179, "formation_energy_eV_per_atom": -1.166, "structure_is_from": "our own calculations"}, {"formula": "O2", "share_of_atoms": 0.099}], "energy_above_that_mixture_meV_per_atom": 73}, "notes_on_the_results": {"notes": ["The states at the Fermi level are averaged over about 0.1 eV. Its bands overlap so little that this average may be what gives it most of them, so they and the Sommerfeld coefficient are only rough.", "The crystal's structure is within 0.1 Å of space group Cmmm.", "Through its 6 O, Bi shares edges with 2 Bi, and corners with 4 Ni and 4 Rh. Through its 6 O, Ni shares edges with 2 Rh, and corners with 8 Bi. Through its 6 O, Rh shares edges with 2 Ni, and corners with 8 Bi.", "Occupations of the d shells' natural orbitals, out of 1 for each spin, with U = 2.4 eV on Ni: Ni, majority 1.00, 0.99 × 3, 0.96 and minority 0.99 × 3, 0.16, 0.13.", "The electrons with a U may settle in several states, and this is the lowest that a search found in this cell.", "Any gap is under 0.05 eV, as the valence and conduction bands touch or nearly do. They are at most 0.01 eV apart.", "With spin–orbit coupling any gap is at most 0.05 eV.", "The crystal comes out as a metal with its U, which suits insulators: a U favours moments, and an order of charges or orbitals that would open a gap can be missed."]}, "run_times": {"relaxation_and_ground_state": ["The learned potential PET-OMat, first guess at the structure, which DFT may not use (12 atoms): 9 s on 4 vCPUs (AMD EPYC).", "r²SCAN+U single point, 5 runs: from 14 s (12 atoms, 200 k-points, light settings) to 20 s (24 atoms, 16 k-points, spin-polarised, light settings) on 4 vCPUs (AMD EPYC), summing to 86 s.", "r²SCAN+U single point, 13 runs (spin-polarised): from 9 s (12 atoms, 192 k-points, light settings) to 37 s (24 atoms, 324 k-points) on 16 vCPUs (AMD EPYC), summing to 3.5 min.", "r²SCAN+U search for the lowest filling of the orbitals, 2 runs (spin-polarised, light settings): 17 s (24 atoms, 12 k-points) and 24 s (12 atoms, 3×3×3 k-mesh) on 4 vCPUs (AMD EPYC).", "r²SCAN+U relaxation, 5 runs: from 24 s (12 atoms, 256 k-points, 9 steps) to 42 s (12 atoms, 240 k-points, spin-polarised, 7 steps) on 16 vCPUs (AMD EPYC), summing to 2.9 min.", "r²SCAN+U single point with band energies, 2 runs (24 atoms, 324 k-points, spin-polarised): 39 s (bands at 34 k-points) and 72 s (bands at 240 k-points) on 16 vCPUs (AMD EPYC).", "r²SCAN+U single point with density of states (24 atoms, 72 k-points, 576-point k-mesh for the density of states, spin-polarised): 50 s on 16 vCPUs (AMD EPYC).", "r²SCAN+U+SOC single point with density of states (24 atoms, 72 k-points, 576-point k-mesh for the density of states): 12 min on 16 vCPUs (AMD EPYC).", "r²SCAN+U+SOC single point with band energies (24 atoms, 72 k-points, bands at 12 k-points): 52 s on 16 vCPUs (AMD EPYC).", "Together these used 5.9 vCPU-hours."]}}